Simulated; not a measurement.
{"formula": "Cs2RbBiF6", "space_group": "Fm-3m", "property": "spin–orbit splittings at the band edges", "method": {"name": "r²SCAN with spin–orbit coupling", "program": "dft", "known_error": "In our tests on 11 semiconductors with no atom heavier than tellurium, r²SCAN's split-off energies were typically 5% under the measured ones (in Carrier and Wei, arXiv:cond-mat/0403409), while its gaps are usually too narrow, and its spin splittings have had only one test against measurement (Sakano et al., arXiv:1205.3005)."}, "notes": ["The bands, and so the gap, were made self-consistent with spin–orbit coupling, with no atom moved.", "The crystal has an inversion, which with time reversal keeps every level twofold, so no band's spins are split.", "Coordinates of k are in the reciprocal axes of the conventional cell.", "The remaining notes are on the crystal's structure and ground state.", "A real form can lie above another if it is made at high pressure or temperature. DFT can also misrank two forms, as r²SCAN puts rutile above anatase, and hcp Co above bcc.", "Without spin–orbit coupling, the gap in r²SCAN of a compound of Pb, Bi or Po can be far wider than the real one, as it is in PbTe and Bi₂Te₃.", "With spin–orbit coupling a gap in r²SCAN is usually too narrow, so it needn't be nearer the real one than the gap without."], "structure": {"cell": {"a": 9.813}, "sites": [["Cs", "8c", 0.25, 0.25, 0.25], ["Rb", "4a", 0, 0, 0], ["Bi", "4b", 0.5, 0.5, 0.5], ["F", "24e", 0.2703, 0, 0]], "relaxed_in": "r²SCAN", "starting_structure": "a measured one from the Crystallography Open Database"}, "values": {"r²SCAN_gap_without_the_coupling_eV": 5.25, "r²SCAN_gap_with_the_coupling_eV": 4.47, "valence_top_at": "L", "conduction_bottom_at": "near k = (0.21, 0.21, 0.21)", "valence_spin_splitting_meV": 0, "valence_spin_splitting_coefficient_α_eV_Å": 0, "conduction_spin_splitting_meV": 0, "conduction_spin_splitting_coefficient_α_eV_Å": 0}, "ground_state": {"method": "r²SCAN", "program": "dft", "energy_above_hull_meV_per_atom": 19, "magnetic_order": "none"}, "notes_on_the_results": {"notes": ["Without the coupling, neither edge is a threefold level that lies clear of the other bands, so no split-off energy is given.", "The remaining notes are on the crystal's structure and ground state.", "The crystal lies 19 meV per atom above another structure of this formula, one from Alexandria in space group P2_1/c."]}, "run_times": {"this_property": ["r²SCAN+SOC single point with band energies (10 atoms, 4×4×4 k-mesh, with a search for the band edges over many further k-points): 15 s on 16 vCPUs (AMD EPYC)."]}}